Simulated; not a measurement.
{"material": "amorphous Hf₅₅Al₄₅ oxynitride with 50% N", "nominal_atomic_percent": {"Al": 18.6, "Hf": 22.73, "N": 29.34, "O": 29.34}, "how_its_cells_were_made": "The learned potential PET-MAD-S 1.6 cooled 6 melts of about 100 atoms (starting temperature 4200 to 4400 K) at 92 to 97 K/ps, with its pressure corrected to DFT's, to 45% of their starting temperature, and then to 300 K in a few ps. VASP, in r²SCAN+rVV10 without spin, then relaxed each glass's atoms and volume at 0 K. Springs kept the hot anions from pairing. So fast a quench leaves more disorder than a real glass has, and the composition may really crystallise or unmix.", "cell": "Number 5 of 6. One cell's values scatter about the glass's.", "atoms_in_the_cell": {"Al": 19, "Hf": 24, "N": 31, "O": 30}, "structure": {"method": "A learned potential's quench, last relaxed in r²SCAN+rVV10 by our DFT code.", "cubic_cell_side_angstrom": 10.789, "positions_angstrom": {"Al": [[10.67, 8.17, 0.9], [5.89, 2.96, 1.92], [4.38, 8.54, 9.96], [2.53, 0.17, 5.42], [3.08, 3.01, 1.14], [3.35, 2.46, 7.27], [0.52, 1.63, 7.41], [3.57, 5.48, 3.1], [3.08, 8.44, 4.06], [4.39, 0.35, 0.37], [4.04, 6.43, 6.12], [2.28, 7.25, 1.62], [5.56, 6.99, 8.38], [10.0, 6.98, 8.98], [4.54, 0.4, 3.27], [10.29, 0.84, 4.88], [7.17, 0.06, 1.75], [5.37, 2.42, 9.65], [1.57, 2.0, 10.03]], "Hf": [[4.95, 3.52, 4.99], [9.3, 2.63, 2.12], [7.58, 7.69, 10.38], [0.2, 4.86, 10.79], [1.68, 2.93, 4.21], [7.17, 5.43, 2.89], [7.02, 1.02, 5.16], [1.55, 0.07, 1.89], [8.73, 1.57, 9.9], [0.98, 4.99, 6.76], [8.79, 8.92, 3.75], [4.52, 10.15, 7.69], [0.48, 8.86, 6.2], [2.01, 7.1, 8.96], [10.55, 9.95, 9.26], [5.92, 8.53, 5.15], [8.82, 3.38, 5.45], [7.89, 4.47, 10.49], [8.73, 6.56, 6.21], [4.96, 5.53, 0.09], [5.45, 8.07, 2.07], [6.55, 4.09, 7.67], [7.61, 9.27, 7.68], [10.64, 5.92, 3.56]], "N": [[10.38, 9.88, 4.43], [2.94, 3.67, 2.81], [6.63, 6.46, 0.99], [6.76, 2.9, 5.98], [4.77, 3.4, 0.38], [8.42, 7.41, 8.14], [0.49, 5.55, 8.73], [6.23, 10.28, 6.4], [7.15, 2.81, 9.32], [8.48, 1.03, 1.01], [6.48, 5.62, 9.22], [2.72, 1.17, 0.53], [8.65, 10.52, 8.82], [9.63, 3.34, 10.58], [5.46, 4.42, 3.25], [4.72, 9.4, 3.63], [10.69, 6.79, 5.81], [1.16, 6.99, 0.23], [2.32, 9.16, 5.55], [4.04, 6.78, 9.55], [8.66, 5.27, 4.36], [8.04, 8.4, 5.58], [5.04, 7.82, 6.83], [3.63, 0.76, 6.71], [2.95, 3.49, 5.79], [3.99, 6.59, 1.58], [7.52, 3.84, 1.58], [5.5, 1.0, 1.75], [6.11, 8.66, 9.2], [0.46, 8.27, 8.3], [3.95, 6.82, 4.37]], "O": [[7.47, 10.43, 3.52], [10.59, 3.18, 6.86], [2.15, 8.81, 2.51], [1.13, 1.28, 5.57], [8.91, 1.22, 5.92], [6.79, 7.46, 3.5], [0.71, 4.56, 4.74], [4.35, 9.38, 0.69], [3.15, 9.2, 8.91], [1.75, 6.22, 2.95], [8.39, 4.71, 7.04], [10.37, 4.63, 2.04], [5.18, 1.57, 4.38], [9.9, 7.67, 2.45], [4.67, 3.16, 8.21], [4.95, 0.67, 9.5], [7.9, 2.32, 3.66], [1.81, 3.6, 0.01], [1.96, 2.31, 8.32], [0.5, 9.82, 0.54], [0.27, 10.65, 7.33], [0.4, 1.58, 2.01], [2.76, 0.66, 3.62], [5.26, 5.12, 6.38], [10.3, 2.46, 4.08], [9.51, 8.4, 10.4], [7.08, 9.13, 1.18], [9.19, 6.03, 10.4], [2.58, 6.17, 7.12], [0.08, 1.24, 9.46]]}}, "density": {"method": "The volume that VASP's r²SCAN+rVV10 gave after the learned potential's quench.", "known_error": "It was 4% from the measured density (root mean square) in 45 oxide glasses and dense films.", "g_per_cm3": 7.55}, "thermal_conductivity": {"method": "Calculated by the harmonic theory of Allen and Feldman, in r²SCAN+rVV10 without spin, by our plane-wave PAW DFT code. That relaxed the cell's atoms again at its volume, to 0.003 eV/Å, and found its force constants by perturbation theory, at 500 eV and Γ. They were interpolated to 4×4×4 wavevectors, with the long-ranged forces of the Born charges. A mode's diffusivity sums its couplings to the others by the heat flux, and we gave that sum's delta function a Gaussian's standard deviation of 1.3 meV, which is four spacings of the lower half of the modes. The modes have Bose–Einstein statistics, and the structure is frozen at every temperature. Anharmonicity, the long free paths of sound waves, any electrons' heat and a film's interfaces are left out.", "known_error": "It usually reads low, and it failed its check on films. For about 55 bulk oxide glasses at room temperature, it gave a median 0.8 of the measured value, and 0.65 to 1.1 for eight in ten. About a quarter of those were measured as diffusivities, which we multiplied by our own heat capacities. For 19 oxide and nitride films the median was 0.8 too, but that range was 0.5 to 1.6, and it predicted the changes between one laboratory's films no better than assuming none. In–Zn and In–Ga–Zn oxides read 0.45 to 0.75, and no oxide of Hf or Zr could be checked. Other temperatures are nearly unchecked, and the cold values can be much lower still, as Si₃N₄'s was at 100 K.", "at_300_k_w_per_m_k": 0.808, "along_x_y_and_z_at_300_k_w_per_m_k": [0.762, 0.813, 0.85], "by_temperature_w_per_m_k": {"100 K": 0.361, "150 K": 0.514, "200 K": 0.638, "250 K": 0.735, "300 K": 0.808, "400 K": 0.905, "500 K": 0.961, "600 K": 0.996}}, "dielectric_response": {"method": "Perturbation theory in r²SCAN+rVV10 by our DFT code, on a shifted 2×2×2 mesh, with the ions' part from the harmonic modes at Γ. One soft mode can dominate that part in a cell.", "known_error": "These weren't themselves checked against measurements. In 356 oxide cells both constants were a median 2% above those of a method in VASP, whose static constant erred by about 25% against measured oxides. That one was 1.6 to 1.8 times too high for five of nine films with much La or Zr, and only 0.4 to 0.6 of the four highest measured constants, those of Nb₂O₅, SrTa₂O₆, LaLuO₃ and a bismuth borate.", "electronic_dielectric_constant": 5.08, "static_dielectric_constant": 17.7, "mean_born_charges_e": {"Al": 2.88, "Hf": 4.64, "N": -2.96, "O": -2.48}}, "run_times": ["r²SCAN+rVV10 relaxation, perturbation theory with a field and Allen–Feldman sums in our DFT code (104 atoms): 742 s on 16 vCPUs (AMD EPYC)."]}